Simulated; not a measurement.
{"material": "amorphous Sb₁₉As₉Te₆₅Se₇", "nominal_atomic_percent": {"As": 9.0, "Sb": 19.0, "Se": 7.0, "Te": 65.0}, "how_its_cells_were_made": "A learned potential (a NEP) cooled 6 melts of about 100 atoms (starting temperature 1200 K) at 0.7 to 2.1 K/ps, under 0.3 GPa, and another, PET-MAD, annealed them. VASP, in r²SCAN+rVV10 without spin, then relaxed each glass's atoms and volume at 0 K. The melts were cooled under a load, which was chosen to bring six trial glasses near their measured densities. So fast a quench leaves more disorder than a real glass has, and the composition may really crystallise or unmix.", "cell": "Number 3 of 6. One cell's values scatter about the glass's.", "atoms_in_the_cell": {"As": 9, "Sb": 19, "Se": 7, "Te": 65}, "structure": {"method": "A learned potential's quench, last relaxed in r²SCAN+rVV10 by our DFT code.", "cubic_cell_side_angstrom": 15.118, "positions_angstrom": {"As": [[0.35, 2.36, 5.71], [12.67, 7.02, 3.68], [9.0, 4.76, 9.67], [8.64, 11.28, 0.43], [12.1, 4.05, 5.26], [11.92, 6.18, 1.44], [6.87, 13.01, 0.35], [5.03, 8.16, 12.12], [14.26, 0.55, 7.0]], "Sb": [[15.01, 15.09, 14.11], [5.77, 0.17, 11.96], [12.55, 9.5, 14.55], [4.32, 4.76, 0.24], [3.65, 5.34, 6.53], [3.64, 0.63, 5.11], [9.43, 14.33, 10.9], [5.59, 11.33, 9.92], [0.73, 8.88, 2.24], [11.55, 1.92, 9.54], [5.51, 8.3, 1.3], [6.78, 12.46, 6.28], [5.8, 8.17, 7.55], [4.8, 5.23, 10.82], [13.35, 9.46, 10.72], [14.38, 10.29, 6.57], [8.42, 15.1, 14.82], [0.57, 12.9, 4.54], [12.58, 5.54, 12.36]], "Se": [[6.14, 5.51, 7.43], [3.42, 7.23, 0.13], [14.54, 10.28, 12.86], [11.05, 14.49, 8.92], [9.89, 15.04, 1.79], [13.24, 13.63, 4.75], [8.83, 2.44, 9.93]], "Te": [[5.47, 14.14, 3.55], [4.5, 3.14, 3.98], [11.58, 5.28, 9.62], [11.99, 11.79, 6.43], [6.92, 8.56, 10.23], [0.55, 10.62, 9.19], [0.63, 6.43, 5.89], [7.72, 10.03, 3.84], [14.52, 4.29, 7.28], [10.1, 3.87, 3.41], [8.21, 4.96, 5.15], [10.72, 12.29, 14.26], [14.32, 3.41, 0.22], [14.7, 1.4, 9.5], [7.04, 2.58, 6.17], [8.69, 5.74, 12.26], [9.24, 12.18, 2.83], [15.05, 13.45, 9.69], [13.34, 13.57, 12.31], [5.83, 12.68, 13.09], [15.07, 11.87, 1.39], [14.75, 6.95, 10.38], [6.42, 5.48, 1.94], [4.07, 11.62, 3.59], [4.15, 0.23, 0.53], [3.12, 7.47, 8.36], [6.45, 1.82, 0.68], [10.34, 4.0, 13.68], [9.11, 14.36, 5.88], [2.18, 9.14, 4.79], [3.89, 10.83, 0.99], [14.29, 3.16, 12.57], [8.4, 11.61, 8.47], [11.02, 8.38, 12.46], [1.5, 7.18, 12.45], [4.45, 14.13, 9.72], [13.36, 14.53, 1.19], [9.19, 7.58, 7.06], [8.01, 0.99, 4.03], [6.65, 14.81, 7.92], [4.22, 7.38, 4.1], [4.26, 11.1, 7.45], [6.86, 8.92, 13.87], [6.48, 4.16, 12.87], [12.0, 1.97, 0.83], [4.94, 2.68, 9.6], [11.46, 0.58, 12.45], [1.38, 14.06, 7.21], [13.99, 7.01, 15.07], [3.34, 1.08, 13.12], [13.31, 9.54, 3.31], [9.99, 11.62, 11.67], [12.99, 7.97, 7.27], [10.76, 9.59, 8.2], [2.58, 3.17, 8.29], [1.75, 13.03, 14.72], [1.41, 0.26, 3.37], [13.66, 2.52, 3.78], [11.37, 1.91, 6.63], [9.61, 7.99, 4.06], [3.43, 10.14, 11.57], [10.03, 7.95, 1.05], [2.43, 3.65, 2.18], [15.11, 6.03, 3.13], [2.39, 4.6, 12.23]]}}, "density": {"method": "The volume that VASP's r²SCAN+rVV10 gave after the learned potential's quench.", "known_error": "It was about 4% under the measured density in 32 chalcogenide glasses and films.", "g_per_cm3": 5.69}, "thermal_conductivity": {"method": "Calculated by the harmonic theory of Allen and Feldman, in r²SCAN+rVV10 without spin, by our plane-wave PAW DFT code. That relaxed the cell's atoms again at its volume, to 0.003 eV/Å, and found its force constants by perturbation theory, at 300 eV and Γ. They were interpolated to 4×4×4 wavevectors. The long-ranged forces of the Born charges are left out in this cell, where the filled and empty levels at that k-point, which may be a defect's, lie within 0.5 eV, and the levels there are smeared by 0.05 eV. A mode's diffusivity sums its couplings to the others by the heat flux, and we gave that sum's delta function a Gaussian's standard deviation of 0.26 meV, which is four spacings of the lower half of the modes. The modes have Bose–Einstein statistics, and the structure is frozen at every temperature. Anharmonicity, the long free paths of sound waves, any electrons' heat and a film's interfaces are left out.", "known_error": "It usually reads low, and it failed its check on changes. For about 35 chalcogenide glasses and films at room temperature, it gave a median of about 0.75 of the measured value, and 0.6 to 1.15 for eight in ten. Most bulk selenides read about 0.7, as did Ge₂Sb₂Te₅, the best-measured film, while one laboratory's films and two Te-rich glasses mostly read high. It followed the changes among bulk Ge–Ga–Se glasses, but among like tellurides it did worse than assuming none. Other temperatures are unchecked, and many such glasses soften or crystallise below 600 K.", "at_300_k_w_per_m_k": 0.144, "along_x_y_and_z_at_300_k_w_per_m_k": [0.128, 0.149, 0.156], "by_temperature_w_per_m_k": {"100 K": 0.136, "150 K": 0.141, "200 K": 0.143, "250 K": 0.144, "300 K": 0.144, "400 K": 0.145, "500 K": 0.145, "600 K": 0.145}, "notes_on_the_results": {"cautions": ["It had an imaginary mode of 5.8 cm⁻¹ at Γ, and was pushed along that and relaxed again."]}}, "notes_on_the_results": {"remarks": ["1 of the 6 melts showed Bragg peaks at first, and ended amorphous only when cooled again, faster."]}, "run_times": ["r²SCAN+rVV10 relaxation, perturbation theory and Allen–Feldman sums in our DFT code (100 atoms): 6,171 s on 16 vCPUs (AMD EPYC)."]}